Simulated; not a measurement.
{"formula": "CoCrB", "space_group": "I4/mcm", "property": "random alloy", "of": {"alloy": "(Co1-xCrx)2B", "x": 0.5}, "method": {"name": "r²SCAN on a special quasirandom cell of 48 atoms, at 0 K and without the entropy of mixing", "program": "The DFT code, and icet 4.0 for the arrangement", "known_error": "We have no test on such alloys, and in our tests on eight alloys of two metals, the mixing energy missed the measured or fitted one by 17 meV per atom on average, and by 48 in Cu–Au."}, "notes": ["In our tests on metals, r²SCAN made strong magnets' moments 14% too large on average, and gave moments to many that have no magnetic order, which can also shift a mixing energy.", "r²SCAN puts the magnetic metals Cr, Fe and Co too low in energy beside many of their compounds, so one that has been made can seem unstable, most of all where that element is among its competing phases. In our tests, the formation energies of CoSb, Co₂P, Zr₂Co, HfCo₂, FeGe, FeSi and Cr₃Si lay about 0.1 to 0.2 eV per atom above measured ones, but those of Pt's alloys with Cr or Fe (CrPt₃, FePt, FePt₃ and Fe₃Pt) lay about as far below."], "structure": {"cell": {"a": 5.072, "c": 4.204}, "sites": [[{"Co": 0.5, "Cr": 0.5}, "8h", 0.1653, 0.6653, 0], ["B", "4a", 0, 0, 0.25]], "relaxed_in": "r²SCAN", "starting_structure": "one between the relaxed Co2B and Cr2B, both begun in the structure of Co2B, which is a measured one from the Crystallography Open Database"}, "values": {"mixing_energy_meV_per_atom": 38.8, "interaction_parameter_eV_per_shared_site": 0.233, "formation_energy_eV_per_atom": -0.161, "net_spin_moment_μB_per_atom": 0.47, "mean_sizes_of_spin_moments_in_atomic_spheres_μB": {"Cr": 1.14, "Co": 1.12}, "density_g_per_cm3": 7.48, "volume_Å3_per_atom": 9.01, "volume_above_vegards_law_percent": 1.1}, "ground_state": {"method": "r²SCAN", "program": "dft", "energy_above_hull_meV_per_atom": 122}, "notes_on_the_results": {"notes": ["Among measured and predicted phases the hull is of CrB (I4_1/amd) and Co, and lies 83 meV per atom below the end members in this structure, from which the mixing energy is taken.", "The mixing energy takes the end members on the cell's own k-points, and would be 38.8 meV per atom with them on their usual meshes. In our tests on small cells of metals, the k-points left errors of up to 4 meV per atom in the mixing energy.", "The cell's spins were started in the ferromagnetic order that was found for Co2B. No other start was tried, so a lower state may exist, and a real alloy's spins may be disordered. The mixing energy is taken from each end member's own lowest state, which for Cr2B has no moments.", "Of its spins, 6 of the 16 on Cr ended against the net moment, and none had turned over.", "The structure is the supercell's average, in Co2B's symmetry, and the atoms lie up to 0.12 Å from its sites. A learned potential took the relaxation's first steps, and DFT finished it.", "The formation energy is relative to antiferromagnetic bcc Cr, ferromagnetic fcc Co (lower in r²SCAN than its usual form) and α-rhombohedral B.", "Another structure of this formula, one built by analogy with a form of WCoB, in space group Pnma, lies 62 meV per atom below the crystal. That structure has a formation energy of −0.223 eV per atom and 9.2 Å³ per atom, and is listed with 12 atoms in its primitive cell. On its own mesh of k-points, that structure's gap is zero in r²SCAN."]}, "run_times": {"this_property": ["r²SCAN single point, 13 runs: from 7 s (6 atoms, 864 k-points, light settings) to 22 s (6 atoms, 12×12×12 k-mesh, spin-polarised) on 4 vCPUs, summing to 3.3 min.", "r²SCAN relaxation, 5 runs (spin-polarised): from 14 s (6 atoms, 9×9×9 k-mesh, 6 steps) to 39 s (24 atoms, 192 k-points, 7 steps) on 4 vCPUs (Intel Xeon), summing to 2.5 min.", "r²SCAN relaxation (12 atoms, 405 k-points, spin-polarised, 10 steps): 25 s on 16 vCPUs (AMD EPYC).", "r²SCAN single point (6 atoms, 864 k-points, spin-polarised, light settings): 5.1 min on 4 vCPUs (Intel Xeon Platinum 8488C).", "r²SCAN single point with band energies (6 atoms, 12×12×12 k-mesh, bands at 349 k-points, spin-polarised): 74 s on 4 vCPUs (AMD EPYC 7R43).", "The learned potential PET-OMat, first guess at the structure, which DFT may not use (6 atoms): 7 s on 4 vCPUs (Intel Xeon).", "r²SCAN single point, 26 runs: from 6 s (6 atoms, 9×9×9 k-mesh, spin-polarised, light settings) to 29 s (12 atoms, 384 k-points, spin-polarised, light settings) on 4 vCPUs, summing to 6.3 min.", "r²SCAN single point (48 atoms, 6×6×6 k-mesh, spin-polarised): 12 min on 16 vCPUs (Intel Xeon).", "r²SCAN relaxation, 3 runs (6 atoms, 9×9×9 k-mesh): from 11 s (8 steps) to 17 s (4 steps) on 4 vCPUs (Intel Xeon), summing to 42 s.", "r²SCAN relaxation, 7 runs (spin-polarised): from 12 s (12 atoms, 300 k-points, 9 steps) to 9.0 min (48 atoms, 5×5×5 k-mesh, 7 steps) on 16 vCPUs, summing to 11 min.", "r²SCAN single point with band energies (6 atoms, 768 k-points, bands at 349 k-points): 17 s on 4 vCPUs (Intel Xeon).", "The learned potential PET-OMat, relaxations of the shaken end members, with the choice of their supercell (48 atoms): 19 s on 4 vCPUs (Intel Xeon).", "icet and the learned potential PET-OMat, search for a special quasirandom structure, and its relaxation to start DFT from (48 atoms): 24 s on 4 vCPUs (Intel Xeon).", "Together these used 7.7 vCPU-hours.", "Its runs, timed or not, include those on its pure end members."]}}